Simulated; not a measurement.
{"reaction": "PH2(NHtBu) → PH2(NH2) + Me2C=CH2", "what": "Loss of an alkene from NHtBu in (tert-butylamino)phosphine, in the gas", "ligands": {"NHtBu": "tert-butylamido", "NH2": "amido"}, "about": "Each species is calculated as one uncharged molecule in vacuum, in its lowest form found, whatever its form in a real solid, liquid or vapour. Molecules are chosen to fill series, and some have never been made.", "series": ["Loss of an alkene from NHtBu in MH2(NHtBu), in the gas", "Loss of an alkene from X in PH2X, in the gas"], "method": {"program": "The DFT code, in Gaussian basis sets, with all electrons and scalar relativity (X2C).", "structures": "Shapes, conformers and spins were searched with the learned potential OrbMol-v2. The lowest few of each spin were then relaxed in PBE0-D3(BJ), which also gave the harmonic vibrations. That used x2c-TZVPPall on C and H, and the energies' basis on other atoms.", "energies": "Single points on those structures, each with a search for lower electronic states, in x2c-TZVPPall (quadruple zeta from K on) with added diffuse functions, and with no counterpoise correction. Open shells are unrestricted, and so is a singlet where that lowers it. Each species has the spin that is lowest in ωB97M-V, which is the main method. ωB97M(2) is a double hybrid.", "CCSD(T)": "On restricted Hartree–Fock orbitals, in x2c-TZVPPall, plus MP2's change on going to x2c-QZVPPall with added diffuse functions. Hf to Hg instead have cc-pwCVTZ-PP and cc-pwCVQZ-PP, with core potentials. The valence is correlated, with any shells just under it, and the rest is frozen. It isn't extrapolated to a complete basis.", "thermal_terms": "An ideal gas at 1 bar, of rigid rotors with PBE0-D3(BJ)'s unscaled harmonic vibrations. The entropy of modes under about 100 cm⁻¹ is damped by Grimme's formula. Only one conformer counts, so entropies and free energies of floppy molecules are rough. All the methods share these terms, and the spin–orbit shift.", "charges_and_bond_orders": "Intrinsic charges and spin populations come from the DFT code's own form of intrinsic atomic orbitals, and bond orders are Wiberg–Mayer indices in similar orbitals.", "spin_orbit_coupling": "Only degenerate radicals' first-order lowering is counted, from their PBE0 orbitals, or for a free atom from the DFT code's built-in PBE atom."}, "check_against_measurements": "This kind of step is unchecked, as the check had no such case. On 16 measured enthalpies of reductive elimination (of H2, CH4, SiH4 or a halogen, mostly from groups 13 and 14), ωB97M-V is off by a mean of 11 kJ/mol (3.7%), and passes the marks that were set beforehand.", "check_of_the_search": "Of 139 random reactions that were searched again, with 2.5 times the effort and other random starts, 0 of 263 species and 2 of 32 saddles came out over 4 kJ/mol lower. The largest fall in a barrier was 41 kJ/mol (13%). The reaction enthalpies moved by a mean of 0.1 kJ/mol (0.04%). That leaves out 1 whose repeat hadn't ended.", "products_less_reactants": {"enthalpy_at_298_K_kJ_per_mol": {"ωB97M-V": 70.7, "PBE0-D3(BJ)": 77.4, "r²SCAN-D4": 70.9, "ωB97M(2)": 74.4, "CCSD(T)": 71.5}, "agreement": "The 5 values agree on its sign. They span 7 kJ/mol, or 9% of ωB97M-V's.", "its_parts_kJ_per_mol": {"ωB97M-V electronic energy": 80.0, "spin–orbit shift": 0.0, "PBE0-D3(BJ) zero-point energy": -12.9, "heating to 298 K": 3.7}, "PBE0-D3(BJ)_entropy_at_298_K_J_per_mol_K": 179, "ωB97M-V_Gibbs_energy_at_1_bar_kJ_per_mol": {"298 K": 17, "500 K": -19, "700 K": -55}, "D3(BJ)_dispersion's_part_of_PBE0's_value_kJ_per_mol": 15.4}, "barrier": {"path": "One step, in the reactant's spin, in which a hydrogen moves from the alkyl group's second carbon to the ligand's donor atom, whose bond to that group breaks. No other mechanism was searched, and one may be faster.", "search": "It's the lowest found in 24 tries with the learned potential OrbMol-v2, refined in PBE0-D3(BJ). Only the potential's own saddle, which lies close by, was followed downhill to both sides.", "check_against_measurements": "This kind of step is unchecked, as the check had no such case. A check on 9 measured activation energies (of β-hydride elimination from alkyls of B, Al and Ga, and of the decay of SiH4, Si2H6 and GeH4) missed its marks, as only 5 gave a saddle in PBE0. With ωB97M-V added for such saddles, 9 of the same cases give one, and ωB97M-V is off by a mean of 10 kJ/mol (6.3%), and most on Si2H6, whose saddle lies under its products. Its changes between like molecules are 83% off, and too few are clear for a verdict.", "from_the_separate_reactants_to_the_saddle_without_tunnelling": {"enthalpy_at_298_K_kJ_per_mol": {"ωB97M-V": 296.2, "PBE0-D3(BJ)": 280.1, "r²SCAN-D4": 259.9, "ωB97M(2)": 298.8, "CCSD(T)": 296.9}, "agreement": "The 5 values agree on its sign. They span 39 kJ/mol, or 13% of ωB97M-V's.", "its_parts_kJ_per_mol": {"ωB97M-V electronic energy": 319.1, "spin–orbit shift": 0.0, "PBE0-D3(BJ) zero-point energy": -24.6, "heating to 298 K": 1.7}, "PBE0-D3(BJ)_entropy_at_298_K_J_per_mol_K": 15, "ωB97M-V_Gibbs_energy_at_1_bar_kJ_per_mol": {"298 K": 292, "500 K": 289, "700 K": 287}, "D3(BJ)_dispersion's_part_of_PBE0's_value_kJ_per_mol": 0.6}, "saddle_in_PBE0-D3(BJ)": {"imaginary_wavenumber_cm⁻¹": 1986, "breaking": [{"bond": "C–H", "length_Å": 1.368, "order": 0.42}, {"bond": "N–C", "length_Å": 2.09, "order": 0.41}], "forming": [{"bond": "N–H", "length_Å": 1.354, "order": 0.39}], "moving_hydrogen's_intrinsic_charge_e": 0.3, "centre's_intrinsic_charge_e": 0.34, "atoms_Å": "P 0.000 0.000 0.000; H 0.345 1.351 -0.332; H -0.647 0.399 1.205; C -3.847 -0.040 -0.324; C -3.139 0.933 -1.082; C -3.293 0.957 -2.566; C -2.669 2.187 -0.438; N -1.411 -0.233 -0.940; H -4.096 0.207 0.702; H -4.564 -0.661 -0.849; H -2.599 -0.595 -0.400; H -2.458 1.451 -3.060; H -3.414 -0.049 -2.969; H -4.208 1.513 -2.803; H -1.801 2.612 -0.942; H -2.430 2.031 0.613; H -3.485 2.918 -0.488; H -1.172 -0.706 -1.809"}}, "rates": {"method": "Transition-state theory for this one path, with no tunnelling or recrossing. It's capped where the step or its reverse would outrun the collisions of hard spheres 5 Å across. It's the forward rate alone, in the high-pressure limit, so a small molecule at a reactor's pressure can be far slower, and a surface far faster. The rates aren't checked against measurements, and an error of 10 kJ/mol changes one 8-fold at 300 °C. The methods share their entropies, whose error can be tenfold too, and isn't in the spread.", "200 °C": {"log10_of_the_rate_per_s": {"ωB97M-V": -19.0, "PBE0-D3(BJ)": -17.2, "r²SCAN-D4": -15.0, "ωB97M(2)": -19.3, "CCSD(T)": -19.1}, "spread_across_methods_in_powers_of_ten": 4.3, "in_ωB97M-V": {"set_by": "the saddle", "ΔH_kJ_per_mol": 297, "log10_of_the_prefactor_of_exp(−ΔH/RT)_per_s": 13.8}}, "300 °C": {"log10_of_the_rate_per_s": {"ωB97M-V": -13.2, "PBE0-D3(BJ)": -11.7, "r²SCAN-D4": -9.9, "ωB97M(2)": -13.4, "CCSD(T)": -13.3}, "spread_across_methods_in_powers_of_ten": 3.5, "in_ωB97M-V": {"set_by": "the saddle", "ΔH_kJ_per_mol": 297, "log10_of_the_prefactor_of_exp(−ΔH/RT)_per_s": 13.9}}, "400 °C": {"log10_of_the_rate_per_s": {"ωB97M-V": -9.1, "PBE0-D3(BJ)": -7.9, "r²SCAN-D4": -6.3, "ωB97M(2)": -9.3, "CCSD(T)": -9.2}, "spread_across_methods_in_powers_of_ten": 3.0, "in_ωB97M-V": {"set_by": "the saddle", "ΔH_kJ_per_mol": 298, "log10_of_the_prefactor_of_exp(−ΔH/RT)_per_s": 14.0}}}, "species": [{"species": "PH2(NHtBu)", "name": "(tert-butylamino)phosphine", "formula": "C4H12NP", "spin": "singlet", "starts_relaxed": {"by the learned potential": 32, "by DFT, until clearly higher": 1}, "in_PBE0-D3(BJ)": {"bonds_to_the_centre": [{"ligand": "H", "count": 1, "distances_Å": {"P–H": 1.431}, "bond_order": 0.93, "relaxed_force_constant_N_per_m": 302, "ligand's_intrinsic_charge_e": -0.07}, {"ligand": "H", "count": 1, "distances_Å": {"P–H": 1.42}, "bond_order": 0.95, "relaxed_force_constant_N_per_m": 321, "ligand's_intrinsic_charge_e": -0.04}, {"ligand": "NHtBu", "count": 1, "distances_Å": {"P–N": 1.692}, "bond_order": 0.99, "relaxed_force_constant_N_per_m": 377, "ligand's_intrinsic_charge_e": -0.26}], "angles_degrees": {"H–P–H": [92], "H–P–N": [100, 104]}, "centre's_charge_e": {"intrinsic": 0.36, "Bader": 1.76}, "dipole_moment_D": 1.72, "highest_filled_level_eV": -6.92, "orbital_gap_eV": 6.62, "zero_point_energy_kJ_per_mol": 411.4, "entropy_at_298_K_J_per_mol_K": 370, "strongest_harmonic_infrared_bands_[cm⁻¹,km/mol]": [[1022, 54], [1259, 81], [2312, 100], [2381, 71], [3135, 73]], "atoms_Å": "P 0.000 0.000 0.000; H 0.016 0.975 -1.046; H 0.061 0.997 1.010; C -4.021 -0.445 0.314; C -2.817 0.386 -0.109; C -2.954 0.780 -1.579; C -2.729 1.634 0.757; N -1.628 -0.448 0.110; H -4.948 0.111 0.163; H -4.085 -1.363 -0.277; H -3.945 -0.720 1.368; H -2.079 1.341 -1.914; H -3.051 -0.108 -2.207; H -3.834 1.406 -1.736; H -1.891 2.266 0.461; H -2.603 1.365 1.807; H -3.642 2.222 0.655; H -1.772 -1.403 -0.178"}}, {"species": "PH2(NH2)", "name": "aminophosphine", "formula": "H4NP", "spin": "singlet", "starts_relaxed": {"by the learned potential": 24, "by DFT, until clearly higher": 3}, "in_PBE0-D3(BJ)": {"bonds_to_the_centre": [{"ligand": "H", "count": 1, "distances_Å": {"P–H": 1.429}, "bond_order": 0.94, "relaxed_force_constant_N_per_m": 306, "ligand's_intrinsic_charge_e": -0.05}, {"ligand": "H", "count": 1, "distances_Å": {"P–H": 1.419}, "bond_order": 0.96, "relaxed_force_constant_N_per_m": 326, "ligand's_intrinsic_charge_e": -0.02}, {"ligand": "NH2", "count": 1, "distances_Å": {"P–N": 1.703}, "bond_order": 0.98, "relaxed_force_constant_N_per_m": 339, "ligand's_intrinsic_charge_e": -0.28}], "angles_degrees": {"H–P–H": [93], "H–P–N": [99, 104]}, "centre's_charge_e": {"intrinsic": 0.36, "Bader": 1.76}, "dipole_moment_D": 1.6, "highest_filled_level_eV": -7.28, "orbital_gap_eV": 6.81, "zero_point_energy_kJ_per_mol": 115.2, "entropy_at_298_K_J_per_mol_K": 259, "strongest_harmonic_infrared_bands_[cm⁻¹,km/mol]": [[473, 165], [1070, 35], [2327, 118], [2389, 77], [3698, 37]], "atoms_Å": "P 0.000 0.000 0.000; H 1.189 -0.262 -0.748; H -0.526 0.844 -1.013; N 0.485 1.194 1.113; H 0.613 0.856 2.052; H 1.197 1.861 0.861"}}, {"species": "Me2C=CH2", "name": "isobutene", "formula": "C4H8", "smiles": "C=C(C)C", "spin": "singlet"}], "run_times": ["search over shapes, conformers and spins, with the learned potential OrbMol-v2, 3 runs (6 to 18 atoms): 13 to 43 s each on 4 vCPUs (AMD EPYC, Intel Xeon).", "PBE0-D3(BJ) relaxations and vibrations, in the DFT code (18 atoms): 86 s on 8 vCPUs (AMD EPYC).", "single points in four functionals, with PBE0's charges and bond orders, in the DFT code, 2 runs (18 atoms): 78 to 85 s each on 8 vCPUs (AMD EPYC).", "PBE0-D3(BJ) relaxations and vibrations, in the DFT code, 2 runs (6 to 12 atoms): 16 to 21 s each on 4 vCPUs (AMD EPYC).", "single points in four functionals, with PBE0's charges and bond orders, in the DFT code, 2 runs (6 to 12 atoms): 23 to 53 s each on 4 vCPUs (AMD EPYC).", "CCSD(T) in a triple-zeta basis, and MP2 in a quadruple-zeta one, in the DFT code, 2 runs (18 atoms): 135 to 157 s each on 16 vCPUs (AMD EPYC).", "CCSD(T) in a triple-zeta basis, and MP2 in a quadruple-zeta one, in the DFT code (6 atoms): 5 s on 4 vCPUs (AMD EPYC).", "CCSD(T) in a triple-zeta basis, and MP2 in a quadruple-zeta one, in the DFT code (12 atoms): 16 s on 8 vCPUs (AMD EPYC).", "search for the saddle point, with the learned potential OrbMol-v2 (18 atoms): 253 s on 4 vCPUs (AMD EPYC).", "PBE0-D3(BJ) saddle search and vibrations, in the DFT code (18 atoms): 86 s on 8 vCPUs (AMD EPYC)."]}